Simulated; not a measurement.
{"formula": "Na3Mn2TiSe6", "space_group": "C2/m", "property": "magnetic ground state among collinear orders", "method": {"name": "r²SCAN", "program": "dft", "known_error": "On metals of V to Ni other than oxides and halides in our tests, it told rightly whether a magnet has a net moment or is an antiferromagnet in 82 of 96, made strong magnets' net moments 14% too large on average, and gave moments to 13 of 22 that have no magnetic order. Its competing phases and elements may have used any of our builds. Put on one zero, their energies agreed within 0.13 meV per atom in nine of ten, but about one magnetic run in fifty ended in another state."}, "notes": ["The moments are spins alone, and a site's is that within a sphere whose radius is about 0.4 of its atom's shortest bond.", "A label such as Se1 counts that element's sites, in the structure's order.", "The polarisation is averaged over about 0.1 eV.", "Without a U, r²SCAN can turn an insulating sulfide or selenide with moments into a metal, as r²SCAN did GaV₄S₈ in our tests, though most such metals had no gap in HSE06 either.", "r²SCAN can give a metal moments that are too large, or that the real one lacks, and can choose the wrong order."], "caution": "Some of these results are doubtful; see the notes after them.", "values": {"magnetic_order": "ferromagnetic", "kind_of_order_is_decided_in_this_method": false, "net_moment_μB_per_formula_unit": 9.0, "magnetisation_T": 0.4, "site_moments_μB": {"Mn": 4.17, "Ti": 0.26, "Se1": -0.03, "Se2": -0.03}, "spin_polarisation_at_fermi_level_percent": 100, "whole_band_gap_of_the_insulating_spin_eV": 1.19, "list_of_orders": [{"order": "parallel spins", "energy_meV_per_magnetic_atom": 0}, {"order": "spins opposed in none of the Mn–Mn pairs at 3.82 Å, none at 6.57 Å and half at 7.18 Å", "energy_meV_per_magnetic_atom": 3.7}, {"order": "spins opposed in 2/3 of the Mn–Mn pairs at 3.82 Å, none at 6.57 Å and all at 7.18 Å", "energy_meV_per_magnetic_atom": 5.2}, {"order": "spins opposed in 2/3 of the Mn–Mn pairs at 3.82 Å, none at 6.57 Å and none at 7.18 Å", "energy_meV_per_magnetic_atom": 6.0}, {"order": "spins opposed in all of the Mn–Mn pairs at 3.82 Å, none at 6.57 Å and all at 7.18 Å", "energy_meV_per_magnetic_atom": 76}]}, "structure": {"cell": {"a": 6.57, "b": 11.554, "c": 7.175, "beta": 107.52}, "sites": [["Na", "2a", 0, 0, 0], ["Na", "4g", 0, 0.33, 0], ["Mn", "4h", 0, 0.1654, 0.5], ["Ti", "2d", 0, 0.5, 0.5], ["Se", "4i", 0.2486, 0, 0.7127], ["Se", "8j", 0.2358, 0.3376, 0.7092]], "relaxed_in": "r²SCAN", "starting_structure": "a calculated one from the Alexandria database"}, "ground_state": {"method": "r²SCAN", "program": "dft", "energy_above_hull_meV_per_atom": 5}, "notes_on_the_results": {"notes": ["By their coarse meshes of k-points, the list's energies can be several meV off.", "The magnetic order is undecided, since the lowest states are too close to rank with confidence. One of them has opposed spins and no net moment, and the values are for another.", "This is the lowest state found from 13 collinear starts. The list's distances and energies, per Mn, are from rougher runs with fewer k-points, on the structure relaxed from parallel spins. With the two compared states relaxed and with the full k-points, the best other state (spins opposed in 2/3 of the pairs at 3.82 Å, none at 6.57 Å and none at 7.18 Å) lies 1.1 meV per Mn higher. The list leaves out further states, from +8.1 up.", "It is a half-metal, with its gap in the minority spin."]}}